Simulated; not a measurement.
{"formula": "Ni5GeP2", "space_group": "Immm", "property": "plasma frequency and Fermi velocity", "method": {"name": "r²SCAN", "program": "The DFT code and BoltzTraP2 26.3.1", "known_error": "In our tests on 28 metals, its plasma frequencies missed the measured ones by 13% in the median and were mostly too high, most of all in the magnets Fe and FeSn, at 1.7 and 2.6 times the measured."}, "notes": ["BoltzTraP2 interpolated the bands from 903 irreducible k-points. The sums over the Fermi surface are at 300 K, without spin–orbit coupling. The plasma frequency is Drude's, unscreened. All electrons are taken to have one mean free path λ, which isn't calculated. Correlations that make electrons heavier are left out."], "values": {"plasma_frequency_eV": 4.59, "rms_fermi_velocity_1e5_m_per_s": 3.94, "resistivity_times_mean_free_path_1e-16_ohm_m2": 10.3, "lowest_plasma_frequency_eV": 4.16, "highest_plasma_frequency_eV": 5.25, "resistivity_times_mean_free_path_along_best_axis_1e-16_ohm_m2": 8.59, "resistivity_times_mean_free_path_along_worst_axis_1e-16_ohm_m2": 13.0}, "structure": {"cell": {"a": 3.474, "b": 5.047, "c": 10.778}, "sites": [["Ni", "2a", 0, 0, 0], ["Ni", "8l", 0, 0.2515, 0.3701], ["Ge", "2d", 0.5, 0, 0.5], ["P", "4i", 0, 0, 0.2052]], "relaxed_in": "r²SCAN", "starting_structure": "a calculated one from the Alexandria database"}, "ground_state": {"method": "r²SCAN", "program": "dft", "energy_above_hull_meV_per_atom": 68, "magnetic_order": "none"}, "notes_on_the_results": {"notes": ["The plasma frequency is 5.25 eV along a, 4.29 along b and 4.16 along c, with a root mean square of 4.59. On their own k-mesh, these sums have 0.62 states per eV and atom at the Fermi level.", "The resistivity times λ is 8.59 × 10⁻¹⁶ Ω m² along a, 10.2 along b and 13.0 along c, with a harmonic mean of 10.3."]}, "run_times": {"this_property": ["r²SCAN single point with band energies (8 atoms, 480 k-points, bands at 162 k-points): 13 s on 4 vCPUs (AMD EPYC).", "r²SCAN single point with band energies, 4 runs (8 atoms, 480 k-points): from 7 s (bands at 320 k-points) to 32 s (bands at 903 k-points) on 16 vCPUs, summing to 59 s.", "BoltzTraP2, band interpolation and Boltzmann transport, 3 runs (8 atoms, 5 bands): from 6 s (162 irreducible k-points) to 11 s (903 irreducible k-points) on 4 vCPUs (AMD EPYC), summing to 23 s.", "Together these used 18 vCPU-minutes."]}}